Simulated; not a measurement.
{"formula": "PdAuF6", "space_group": "P-1", "property": "band gap", "method": {"name": "HSE06, without phonons or spin–orbit coupling", "program": "dft", "known_error": "We have no test on such magnets, and in our tests on 44 magnetic insulators of 3d metals HSE06 missed the measured gap by 0.7 eV on average."}, "notes": ["Whether the gap is direct is judged in the zone of the magnetic cell, which is twice as large as the crystal's primitive cell and folds its bands.", "Spin–orbit coupling, which is left out, may change this gap.", "The remaining notes are on the crystal's structure and ground state.", "r²SCAN can choose the wrong magnetic order, or give one to a crystal that really has none."], "caution": "The crystal's structure or ground state is in some doubt; see the notes after the results.", "values": {"band_gap_eV": 1.72, "gap_type": "indirect", "least_direct_gap_eV": 2.12, "band_gap_with_spin_orbit_eV": null, "sizes_of_the_largest_moments_within_atomic_spheres_μB": {"Au": 0.59}}, "structure": {"cell": {"a": 5.225, "b": 4.92, "c": 5.384, "alpha": 70.69, "beta": 69.62, "gamma": 59.08}, "sites": [["Pd", "1a", 0, 0, 0], ["Au", "1h", 0.5, 0.5, 0.5], ["F", "2i", 0.072, 0.7392, 0.7569], ["F", "2i", 0.2457, 0.61, 0.2237], ["F", "2i", 0.3549, 0.0493, 0.7775]], "relaxed_in": "r²SCAN", "starting_structure": "a calculated one from the Alexandria database"}, "ground_state": {"method": "r²SCAN", "program": "dft", "energy_above_hull_meV_per_atom": 53, "band_gap_eV": 0.56, "band_gap_with_spin_orbit_eV": 0.42, "magnetic_order": "antiferromagnetic"}, "notes_on_the_results": {"notes": ["HSE06 with spin–orbit coupling isn't set up here for magnets. The change that the coupling makes in r²SCAN would leave a gap of 1.59 eV, but what it does to this partly filled shell there needn't hold in HSE06.", "The remaining notes are on the crystal's structure and ground state.", "Started from a learned potential's guess instead, DFT relaxes the crystal into another form, with space group P-1 and 13.82 Å³ per atom, which is 9 meV per atom lower, and which the energy above the hull doesn't count."]}, "run_times": {"this_property": ["HSE06 single point with band energies (16 atoms, 36 k-points, bands at 6 k-points, spin-polarised): 46 s on 16 vCPUs (AMD EPYC)."]}}